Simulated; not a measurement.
{"formula": "YFePdGe2", "space_group": "I-4m2", "property": "magnetic ordering temperature, exchange couplings and magnons", "method": {"name": "r²SCAN linear response, with a classical Monte Carlo", "program": "The DFT code and UppASD 6.0.2"}, "notes": ["The spins are turned slightly, with all the electrons free to relax, and the energy is mapped on E = −Σ J e·e over pairs of unit vectors, so a positive J favours parallel spins.", "The Curie–Weiss temperature is much rougher than an ordering temperature, and can have the wrong sign where couplings compete.", "A coupling's neighbours are the number of such pairs that an atom of its first site has, on average.", "The remaining notes are on the crystal's structure and ground state.", "r²SCAN puts the magnetic metals Cr, Fe and Co too low in energy beside many of their compounds, so one that has been made can seem unstable, most of all where that element is among its competing phases.", "r²SCAN can give a metal moments that are too large, or that the real one lacks, and can choose the wrong order."], "caution": "Some of these results are doubtful; see the notes after them.", "structure": {"cell": {"a": 4.116, "c": 10.39}, "sites": [["Y", "2a", 0, 0, 0], ["Fe", "2c", 0, 0.5, 0.25], ["Pd", "2d", 0, 0.5, 0.75], ["Ge", "4e", 0, 0, 0.3814]], "relaxed_in": "r²SCAN", "starting_structure": "a calculated one from the Open Quantum Materials Database"}, "values": {"neel_temperature_K": 329, "mean_field_temperature_K": 471, "curie_weiss_temperature_K": -80, "model_keeps_the_order": true, "magnon_bandwidth_meV": 135, "fastest_magnon_speed_km_per_s": 40, "mean_spins_with_what_they_induce_μB": {"Fe": 2.97}, "chief_couplings": [{"pair": "Fe–Fe", "distance_Å": 4.12, "neighbours": 4, "spins": "opposed", "J_meV": -11.2}, {"pair": "Fe–Fe", "distance_Å": 5.82, "neighbours": 4, "spins": "parallel", "J_meV": 18.1}, {"pair": "Fe–Fe", "distance_Å": 5.95, "neighbours": 8, "spins": "half opposed", "J_meV": -3.5}, {"pair": "Fe–Fe", "distance_Å": 8.33, "neighbours": 16, "spins": "half opposed", "J_meV": -1.4}, {"pair": "Fe–Fe", "distance_Å": 9.2, "neighbours": 4, "spins": "opposed", "J_meV": -1.1}, {"pair": "Fe–Fe", "distance_Å": 9.2, "neighbours": 4, "spins": "opposed", "J_meV": 0.7}, {"pair": "Fe–Fe", "distance_Å": 11.71, "neighbours": 16, "spins": "half opposed", "J_meV": 0.5}]}, "ground_state": {"method": "r²SCAN", "program": "dft", "energy_above_hull_meV_per_atom": 36, "magnetic_order": "antiferromagnetic"}, "notes_on_the_results": {"notes": ["In this calculation it is a metal.", "All of one atom's couplings add up to: Fe +119 meV. In such a sum each counts as positive where it favours this order. The model fades them out between 12 and 24 Å, and each sum is of the faded ones, though the chief couplings are given whole. Pairs that the crystal's symmetry relates have different couplings in this order, which no Heisenberg model on a rigid lattice would give. One cause may be that the order strains the cell, so that the pairs' lengths differ from those listed by up to 0.03 Å. The couplings are therefore averaged, and then add up to: Fe +122 meV. In the model, parallel spins lie 71 meV per spin above this order, with the structure held.", "In the model this order is stable against every small turn, so no spiral, canting or other order lies lower. That is for the averaged couplings. With those that were calculated, a small turn lowers this order's energy. But the DFT code, with all the couplings that its k-mesh gives and none faded out, warned that the order is unstable. So it is doubtful that the order holds, though the model keeps it.", "The magnons are from linear spin-wave theory without anisotropy. The long waves' speed in the slowest direction couldn't be settled. The higher magnons would be broadened by the electrons' spin flips.", "The response is on a k-mesh of 675 points, with a smearing of 0.1 eV.", "A metal's distant couplings converge slowly. In our test on 142 metals of up to 16 atoms, by the force theorem, a k-mesh 1.5 times as fine, with the couplings faded out by 36 Å, changed the mean-field temperature by a median 1%. It changed those stiffnesses and magnon speeds that we would give as values by a median 3%, and one in ten by over 14%, and it reversed the order's stability against small turns in 9 of the metals.", "The remaining notes are on the crystal's structure and ground state.", "In its magnetic order, a distortion strains the crystal by up to 0.4%, which is averaged out in the structure that is given."]}, "run_times": {"this_property": ["r²SCAN single point (10 atoms, 96 k-points, spin-polarised, light settings): 15 s on 4 vCPUs (AMD EPYC).", "r²SCAN single point with exchange couplings (10 atoms, 675 k-points, spin-polarised): 6.8 min on 16 vCPUs (Intel Xeon).", "UppASD, classical Heisenberg Monte Carlo temperature scan with the model's ground state and spin waves (2 spins and 660 couplings per cell, supercells of some thousands of spins): 4.9 min on 2 vCPUs (AMD EPYC).", "Together these used 2.0 vCPU-hours."]}}